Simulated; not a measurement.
{"formula": "IrV3O9", "space_group": "C2/c", "property": "infrared spectrum", "method": {"name": "r²SCAN+U (U = 1 eV on V), from the harmonic vibrations at Γ and the Born charges", "program": "dft", "known_error": "In our tests of r²SCAN on 200 measured infrared and Raman lines of 41 crystals, half of the frequencies were within 1.6% and nine in ten within 7%, soft ones worst, but no intensity was compared with a measurement."}, "notes": ["By symmetry, the optical modes are 16Ag + 17Bg, seen in Raman spectra alone; and 21Au + 21Bu, seen in infrared spectra alone.", "Only a few kinds of bond are examined in naming a mode's motion, so it may also stretch others.", "The lines are at their harmonic, transverse frequencies. Stability away from Γ wasn't calculated. Intensities are areas, averaged over directions and for a mole of the formula as it's written. A relative one has the largest as 100, and is null where symmetry forbids the line. Brackets give the direction of the field that is absorbed. Only the main shares of the kinetic energy are given.", "The values leave out spin–orbit coupling.", "The remaining notes are on the crystal's structure and ground state.", "In our tests on oxides, the gap in r²SCAN with a U missed measured ones by 0.5 eV on average, and was about as often too wide as too narrow."], "caution": "Some of these results are doubtful; see the notes after them.", "structure": {"cell": {"a": 14.066, "b": 6.984, "c": 10.05, "beta": 125.99}, "sites": [["Ir", "4c", 0.25, 0.25, 0], ["V", "4e", 0, 0.4751, 0.25], ["V", "8f", 0.1223, 0.1002, 0.1815], ["O", "4a", 0, 0, 0], ["O", "8f", 0.0734, 0.3271, 0.1958], ["O", "8f", 0.1023, 0.3916, 0.9099], ["O", "8f", 0.1619, 0.0391, 0.8421], ["O", "8f", 0.2319, 0.1254, 0.1618]], "relaxed_in": "r²SCAN+U (U = 1 eV on V)", "starting_structure": "a calculated one from the Alexandria database"}, "values": {"infrared_active_lines": 42, "strongest_line_cm-1": 796, "its_intensity_km_per_mol": 5022, "total_intensity_km_per_mol": 21594, "highest_polar_longitudinal_frequency_cm-1": 976, "lines": [{"frequency_cm-1": 42, "symmetry": "Bu (⊥ b)", "relative_intensity": 0, "raman_active": false, "kinetic_energy": "O 63%, Ir 27%"}, {"frequency_cm-1": 72, "symmetry": "Bg", "relative_intensity": null, "raman_active": true, "kinetic_energy": "O 62%, V 38%"}, {"frequency_cm-1": 82, "symmetry": "Au (∥ b)", "relative_intensity": 0, "raman_active": false, "kinetic_energy": "O 47%, Ir 39%"}, {"frequency_cm-1": 92, "symmetry": "Au (∥ b)", "relative_intensity": 0, "raman_active": false, "kinetic_energy": "O 69%, Ir 18%"}, {"frequency_cm-1": 106, "symmetry": "Bu (⊥ b)", "relative_intensity": 0, "raman_active": false, "kinetic_energy": "O 60%, V 24%, Ir 16%"}, {"frequency_cm-1": 108, "symmetry": "Bg", "relative_intensity": null, "raman_active": true, "kinetic_energy": "O 93%"}, {"frequency_cm-1": 125, "symmetry": "Au (∥ b)", "relative_intensity": 0, "raman_active": false, "kinetic_energy": "O 43%, V 33%, Ir 24%"}, {"frequency_cm-1": 138, "symmetry": "Bu (⊥ b)", "relative_intensity": 0, "raman_active": false, "kinetic_energy": "O 54%, V 26%, Ir 20%"}, {"frequency_cm-1": 146, "symmetry": "Ag", "relative_intensity": null, "raman_active": true, "kinetic_energy": "O 63%, V 37%"}, {"frequency_cm-1": 153, "symmetry": "Bg", "relative_intensity": null, "raman_active": true, "kinetic_energy": "O 74%, V 26%"}, {"frequency_cm-1": 153, "symmetry": "Au (∥ b)", "relative_intensity": 0, "raman_active": false, "kinetic_energy": "Ir 47%, O 33%, V 20%"}, {"frequency_cm-1": 154, "symmetry": "Bu (⊥ b)", "relative_intensity": 0, "raman_active": false, "kinetic_energy": "O 55%, Ir 28%, V 17%"}, {"frequency_cm-1": 160, "symmetry": "Ag", "relative_intensity": null, "raman_active": true, "kinetic_energy": "O 85%"}, {"frequency_cm-1": 167, "symmetry": "Bu (⊥ b)", "relative_intensity": 0, "raman_active": false, "kinetic_energy": "O 47%, V 34%, Ir 19%"}, {"frequency_cm-1": 171, "symmetry": "Bg", "relative_intensity": null, "raman_active": true, "kinetic_energy": "O 68%, V 32%"}, {"frequency_cm-1": 187, "symmetry": "Bu (⊥ b)", "relative_intensity": 0, "raman_active": false, "kinetic_energy": "O 80%, V 17%"}, {"frequency_cm-1": 187, "symmetry": "Au (∥ b)", "relative_intensity": 0, "raman_active": false, "kinetic_energy": "O 49%, Ir 39%"}, {"frequency_cm-1": 189, "symmetry": "Bg", "relative_intensity": null, "raman_active": true, "kinetic_energy": "O 76%, V 24%"}, {"frequency_cm-1": 195, "symmetry": "Ag", "relative_intensity": null, "raman_active": true, "kinetic_energy": "O 79%, V 21%"}, {"frequency_cm-1": 220, "symmetry": "Au (∥ b)", "relative_intensity": 0, "raman_active": false, "kinetic_energy": "O 73%, V 25%"}, {"frequency_cm-1": 222, "symmetry": "Ag", "relative_intensity": null, "raman_active": true, "kinetic_energy": "O 80%, V 20%"}, {"frequency_cm-1": 229, "symmetry": "Bu (⊥ b)", "relative_intensity": 0, "raman_active": false, "kinetic_energy": "O 59%, Ir 23%, V 17%"}, {"frequency_cm-1": 239, "symmetry": "Bu (⊥ b)", "relative_intensity": 1, "raman_active": false, "kinetic_energy": "O 75%, V 17%"}, {"frequency_cm-1": 240, "symmetry": "Au (∥ b)", "relative_intensity": 0, "raman_active": false, "kinetic_energy": "O 57%, Ir 29%"}, {"frequency_cm-1": 247, "symmetry": "Bg", "relative_intensity": null, "raman_active": true, "kinetic_energy": "O 86%"}, {"frequency_cm-1": 263, "symmetry": "Au (∥ b)", "relative_intensity": 2, "raman_active": false, "kinetic_energy": "O 68%, V 22%"}, {"frequency_cm-1": 266, "symmetry": "Ag", "relative_intensity": null, "raman_active": true, "kinetic_energy": "O 86%"}, {"frequency_cm-1": 275, "symmetry": "Bu (⊥ b)", "relative_intensity": 2, "raman_active": false, "kinetic_energy": "O 69%, V 17%"}, {"frequency_cm-1": 278, "symmetry": "Ag", "relative_intensity": null, "raman_active": true, "kinetic_energy": "O 76%, V 24%"}, {"frequency_cm-1": 279, "symmetry": "Bg", "relative_intensity": null, "raman_active": true, "kinetic_energy": "O 76%, V 24%"}, {"frequency_cm-1": 289, "symmetry": "Au (∥ b)", "relative_intensity": 2, "raman_active": false, "kinetic_energy": "O 94%"}, {"frequency_cm-1": 289, "symmetry": "Bg", "relative_intensity": null, "raman_active": true, "kinetic_energy": "O 77%, V 23%"}, {"frequency_cm-1": 303, "symmetry": "Ag", "relative_intensity": null, "raman_active": true, "kinetic_energy": "O 92%"}, {"frequency_cm-1": 307, "symmetry": "Bu (⊥ b)", "relative_intensity": 1, "raman_active": false, "kinetic_energy": "O 80%"}, {"frequency_cm-1": 314, "symmetry": "Au (∥ b)", "relative_intensity": 0, "raman_active": false, "kinetic_energy": "O 85%"}, {"frequency_cm-1": 317, "symmetry": "Bg", "relative_intensity": null, "raman_active": true, "kinetic_energy": "O 77%, V 23%"}, {"frequency_cm-1": 321, "symmetry": "Bu (⊥ b)", "relative_intensity": 0, "raman_active": false, "kinetic_energy": "O 89%"}, {"frequency_cm-1": 339, "symmetry": "Au (∥ b)", "relative_intensity": 2, "raman_active": false, "kinetic_energy": "O 91%"}, {"frequency_cm-1": 341, "symmetry": "Ag", "relative_intensity": null, "raman_active": true, "kinetic_energy": "O 94%"}, {"frequency_cm-1": 343, "symmetry": "Bu (⊥ b)", "relative_intensity": 3, "raman_active": false, "kinetic_energy": "O 80%, V 16%"}, {"frequency_cm-1": 359, "symmetry": "Au (∥ b)", "relative_intensity": 4, "raman_active": false, "kinetic_energy": "O 77%"}, {"frequency_cm-1": 378, "symmetry": "Bu (⊥ b)", "relative_intensity": 1, "raman_active": false, "kinetic_energy": "O 70%, V 17%"}, {"frequency_cm-1": 380, "symmetry": "Au (∥ b)", "relative_intensity": 0, "raman_active": false, "kinetic_energy": "O 84%"}, {"frequency_cm-1": 382, "symmetry": "Ag", "relative_intensity": null, "raman_active": true, "kinetic_energy": "O 78%, V 22%"}, {"frequency_cm-1": 392, "symmetry": "Au (∥ b)", "relative_intensity": 0, "raman_active": false, "kinetic_energy": "O 80%"}, {"frequency_cm-1": 398, "symmetry": "Bg", "relative_intensity": null, "raman_active": true, "kinetic_energy": "O 59%, V 41%"}, {"frequency_cm-1": 413, "symmetry": "Ag", "relative_intensity": null, "raman_active": true, "kinetic_energy": "O 65%, V 35%"}, {"frequency_cm-1": 419, "symmetry": "Bu (⊥ b)", "relative_intensity": 0, "raman_active": false, "kinetic_energy": "O 65%, V 20%, Ir 15%"}, {"frequency_cm-1": 432, "symmetry": "Bu (⊥ b)", "relative_intensity": 1, "raman_active": false, "kinetic_energy": "O 63%, V 23%"}, {"frequency_cm-1": 435, "symmetry": "Bg", "relative_intensity": null, "raman_active": true, "kinetic_energy": "O 67%, V 33%"}, {"frequency_cm-1": 438, "symmetry": "Au (∥ b)", "relative_intensity": 0, "raman_active": false, "kinetic_energy": "O 67%, V 18%, Ir 15%"}, {"frequency_cm-1": 471, "symmetry": "Ag", "relative_intensity": null, "raman_active": true, "kinetic_energy": "V 59%, O 41%"}, {"frequency_cm-1": 488, "symmetry": "Bg", "relative_intensity": null, "raman_active": true, "kinetic_energy": "V 64%, O 36%"}, {"frequency_cm-1": 493, "symmetry": "Au (∥ b)", "relative_intensity": 1, "raman_active": false, "kinetic_energy": "V 57%, O 40%"}, {"frequency_cm-1": 514, "symmetry": "Ag", "relative_intensity": null, "raman_active": true, "kinetic_energy": "V 76%, O 24%"}, {"frequency_cm-1": 543, "symmetry": "Bu (⊥ b)", "relative_intensity": 0, "raman_active": false, "kinetic_energy": "V 66%, O 34%"}, {"frequency_cm-1": 564, "symmetry": "Bg", "relative_intensity": null, "raman_active": true, "kinetic_energy": "V 72%, O 28%"}, {"frequency_cm-1": 679, "symmetry": "Bu (⊥ b)", "relative_intensity": 56, "raman_active": false, "kinetic_energy": "O 84%, V 16%", "motion": "stretches V–O"}, {"frequency_cm-1": 737, "symmetry": "Au (∥ b)", "relative_intensity": 95, "raman_active": false, "kinetic_energy": "O 82%, V 18%", "motion": "stretches V–O"}, {"frequency_cm-1": 771, "symmetry": "Bg", "relative_intensity": null, "raman_active": true, "kinetic_energy": "O 82%, V 18%", "motion": "stretches V–O"}, {"frequency_cm-1": 796, "symmetry": "Bu (⊥ b)", "relative_intensity": 100, "raman_active": false, "kinetic_energy": "O 76%, V 24%", "motion": "stretches V–O"}, {"frequency_cm-1": 811, "symmetry": "Au (∥ b)", "relative_intensity": 15, "raman_active": false, "kinetic_energy": "O 75%, V 25%", "motion": "stretches V–O"}, {"frequency_cm-1": 851, "symmetry": "Ag", "relative_intensity": null, "raman_active": true, "kinetic_energy": "O 83%, V 17%", "motion": "stretches V–O"}, {"frequency_cm-1": 865, "symmetry": "Bu (⊥ b)", "relative_intensity": 77, "raman_active": false, "kinetic_energy": "O 72%, V 28%", "motion": "stretches V–O"}, {"frequency_cm-1": 869, "symmetry": "Bu (⊥ b)", "relative_intensity": 11, "raman_active": false, "kinetic_energy": "O 72%, V 28%", "motion": "stretches V–O"}, {"frequency_cm-1": 871, "symmetry": "Au (∥ b)", "relative_intensity": 30, "raman_active": false, "kinetic_energy": "O 72%, V 28%", "motion": "stretches V–O"}, {"frequency_cm-1": 910, "symmetry": "Au (∥ b)", "relative_intensity": 6, "raman_active": false, "kinetic_energy": "O 86%", "motion": "stretches V–O"}, {"frequency_cm-1": 917, "symmetry": "Ag", "relative_intensity": null, "raman_active": true, "kinetic_energy": "O 84%, V 16%", "motion": "stretches V–O"}, {"frequency_cm-1": 919, "symmetry": "Bu (⊥ b)", "relative_intensity": 12, "raman_active": false, "kinetic_energy": "O 94%", "motion": "stretches V–O"}, {"frequency_cm-1": 922, "symmetry": "Au (∥ b)", "relative_intensity": 2, "raman_active": false, "kinetic_energy": "O 98%", "motion": "stretches V–O"}, {"frequency_cm-1": 923, "symmetry": "Bg", "relative_intensity": null, "raman_active": true, "kinetic_energy": "O 84%, V 16%", "motion": "stretches V–O"}, {"frequency_cm-1": 935, "symmetry": "Ag", "relative_intensity": null, "raman_active": true, "kinetic_energy": "O 92%", "motion": "stretches V–O"}, {"frequency_cm-1": 949, "symmetry": "Bg", "relative_intensity": null, "raman_active": true, "kinetic_energy": "O 79%, V 21%", "motion": "stretches V–O"}, {"frequency_cm-1": 954, "symmetry": "Ag", "relative_intensity": null, "raman_active": true, "kinetic_energy": "O 79%, V 21%", "motion": "stretches V–O"}, {"frequency_cm-1": 966, "symmetry": "Bg", "relative_intensity": null, "raman_active": true, "kinetic_energy": "O 77%, V 23%", "motion": "stretches V–O"}]}, "ground_state": {"method": "r²SCAN+U", "program": "dft", "energy_above_hull_meV_per_atom": 17, "magnetic_order": "none"}, "notes_on_the_results": {"notes": ["The second strongest line, at 737 cm⁻¹, is 95% as strong as the strongest, so a small error could make them change places.", "The Born charges, as means over directions and each element's atoms, are 1.74 for Ir, 5.44 for V and −2.01 for O. A line's dipole needn't follow from the mean Born charges, since their principal values run from 1.39 to 2.27 for Ir and from −7.44 to 0.05 for O."]}, "run_times": {"this_property": ["r²SCAN+U DFPT Γ-point phonons, permittivity and Born charges with their ground state (26 atoms, 60 k-points, 96-point k-mesh for the field's response in a reduced basis): 10 min on one H100 GPU."]}}